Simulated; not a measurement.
{"formula": "CsRb2YCl6", "space_group": "P2_1/c", "property": "band gap", "method": {"name": "HSE06, without phonons or spin–orbit coupling, but for the values that name the coupling", "program": "dft"}, "notes": ["Coordinates of k are in the reciprocal axes of the conventional cell."], "values": {"band_gap_eV": 6.6, "gap_type": "indirect", "valence_top_at": "zone-boundary point k = (0.5, 0, 0)", "conduction_bottom_at": "Γ", "least_direct_gap_eV": 6.72, "least_direct_gap_at": "Γ", "band_gap_with_spin_orbit_eV": 6.58}, "structure": {"cell": {"a": 7.643, "b": 8.411, "c": 12.624, "beta": 122.26}, "sites": [["Cs", "2a", 0, 0, 0], ["Rb", "4e", 0.2046, 0.0777, 0.7384], ["Y", "2d", 0.5, 0, 0.5], ["Cl", "4e", 0.1702, 0.1618, 0.4518], ["Cl", "4e", 0.263, 0.7427, 0.4057], ["Cl", "4e", 0.4297, 0.0817, 0.2792]], "relaxed_in": "r²SCAN+rVV10", "starting_structure": "a calculated one from the Alexandria database"}, "ground_state": {"method": "r²SCAN+rVV10", "program": "dft", "energy_above_hull_meV_per_atom": 34, "band_gap_eV": 5.78, "magnetic_order": "none"}, "notes_on_the_results": {"notes": ["The gap with spin–orbit coupling is HSE06's, less the 0.02 eV that the coupling takes from the gap in r²SCAN on this structure."], "on_the_method": {"known_error": "In our tests on 19 halides to which it gave over 6 eV, HSE06 was 2 eV narrower than the measured gap on average."}}, "run_times": {"this_property": ["HSE06 single point with band energies (20 atoms, 12 k-points, bands at 8 k-points): 40 s on 32 vCPUs (Intel Xeon).", "r²SCAN single point (20 atoms, 18 k-points): 26 s on 4 vCPUs (Intel Xeon).", "r²SCAN single point (20 atoms, 60 k-points): 20 s on 16 vCPUs (Intel Xeon).", "r²SCAN single point with band energies, 3 runs (20 atoms, 18 k-points): from 13 s (bands at 11 k-points) to 31 s (bands at 69 k-points) on 16 vCPUs (Intel Xeon), summing to 59 s.", "r²SCAN+SOC single point with band energies (20 atoms, 18 k-points, with a search for the band edges over many further k-points): 44 s on 16 vCPUs (Intel Xeon).", "Together these used 56 vCPU-minutes.", "Of these, the runs added for a study of the band edges with spin–orbit coupling (methods run: r²SCAN, r²SCAN+SOC) used 35 vCPU-minutes.", "A calculation may also rest on runs that weren't added for it."]}}